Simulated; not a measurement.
{"formula": "Hf6CoPt2", "space_group": "Amm2", "property": "relaxed structure and formation energy", "method": {"name": "r²SCAN", "program": "dft", "known_error": "On alloys and other crystals with few anions or none in our tests, it missed measured formation enthalpies by 0.05 eV per atom and volumes by 1.5% on average. Its competing phases and elements may have used any of our builds. Put on one zero, their energies agreed within 0.13 meV per atom in nine of ten, but about one magnetic run in fifty ended in another state."}, "notes": ["A learned potential took the relaxation's first steps, and DFT finished it. No distortion of lower symmetry was looked for, except any that an order of spins or orbitals brings, so the crystal may be unstable against one.", "The values with spin–orbit coupling rest on a further run, with no atom moved. All the others leave it out.", "The hull is built from a list of measured and predicted phases of these elements, in the same method. Most of those were relaxed by a learned potential and then loosely by DFT, which in a few left the potential's cell as it was.", "In our tests the cohesive energies of 22 transition metals missed by 0.4 eV per atom on average, and a compound carries its elements' errors in proportion.", "The states at the Fermi level are averaged over about 0.1 eV.", "A label such as Hf1 counts that element's sites, in the structure's order.", "The formation energy is relative to hcp Hf, ferromagnetic fcc Co (lower in r²SCAN than its usual form) and fcc Pt.", "Our list of phases has no other structure of this formula, so none was compared.", "r²SCAN puts the magnetic metals Cr, Fe and Co too low in energy beside many of their compounds, so one that has been made can seem unstable, most of all where that element is among its competing phases. In our tests, the formation energies of CoSb, Co₂P, Zr₂Co, HfCo₂, FeGe, FeSi and Cr₃Si lay about 0.1 to 0.2 eV per atom above measured ones, but those of Pt's alloys with Cr or Fe (CrPt₃, FePt, FePt₃ and Fe₃Pt) lay about as far below."], "values": {"formation_energy_eV_per_atom": -0.566, "energy_above_hull_meV_per_atom": 90, "cohesive_energy_eV_per_atom": 6.59, "band_gap_eV": 0.0, "states_at_fermi_level_per_eV_per_atom": 0.86, "unenhanced_sommerfeld_coefficient_mJ_per_K2_per_mol_of_atoms": 2.03, "density_g_per_cm3": 14.7, "volume_Å3_per_atom": 19.08, "magnetic_order": "none", "formation_energy_with_spin_orbit_eV_per_atom": -0.574, "band_gap_with_spin_orbit_eV": 0.0, "states_at_fermi_level_with_spin_orbit_per_eV_per_atom": 0.83, "dimensions_of_bonding": 3, "is_polar": true, "nearest_neighbours_Å": {"Hf–Co": 2.5, "Hf–Pt": 2.74}, "neighbours": {"Hf1": "4 Pt at 2.81 Å, 1 Co at 2.81 Å and 10 Hf at 3.14 to 3.71 Å", "Hf2": "2 Co at 2.60 Å (81° apart), 10 Hf at 3.08 to 3.37 Å and 2 Pt at 3.12 Å", "Hf3": "4 Pt (2 at 2.79 and 2 at 3.04 Å), 9 Hf at 3.12 to 3.71 Å and 1 Co at 3.31 Å", "Hf4": "2 Co at 2.50 Å, 2 Pt at 2.74 and 3.05 Å and 9 Hf at 3.08 to 3.37 Å", "Co": "9 Hf (7 at 2.50 to 2.81 and 2 at 3.31 Å)", "Pt": "9 Hf at 2.74 to 3.12 Å and 2 Pt at 3.37 Å"}, "shortest_distances_of_other_pairs_Å": {"Co–Co": 3.37}, "lowest_mixture_of_other_formulas": [{"formula": "Hf2Pt", "space_group": "Fd-3m", "share_of_atoms": 0.667, "formation_energy_eV_per_atom": -0.846, "structure_is_by_analogy": true}, {"formula": "HfCo", "space_group": "Pm-3m", "share_of_atoms": 0.222, "formation_energy_eV_per_atom": -0.412, "structure_is_from": "the Materials Project"}, {"formula": "Hf", "share_of_atoms": 0.111}], "energy_above_that_mixture_meV_per_atom": 90}, "structure": {"cell": {"a": 3.372, "b": 13.681, "c": 7.443}, "sites": [["Hf", "2a", 0, 0, 0], ["Hf", "2b", 0.5, 0, 0.3557], ["Hf", "4d", 0, 0.192, 0.3516], ["Hf", "4e", 0.5, 0.1291, 0.6954], ["Co", "2a", 0, 0, 0.6222], ["Pt", "4e", 0.5, 0.1611, 0.0581]], "relaxed_in": "r²SCAN", "before_relaxation": {"source": "a calculated one from the Alexandria database", "space_group": "Amm2", "cell": {"a": 3.375, "b": 13.724, "c": 7.479}, "sites": [["Hf", "2a", 0, 0, 0], ["Hf", "2b", 0.5, 0, 0.355], ["Hf", "4d", 0, 0.1924, 0.3557], ["Hf", "4e", 0.5, 0.1298, 0.6972], ["Co", "2a", 0, 0, 0.6206], ["Pt", "4e", 0.5, 0.1609, 0.0605]]}}, "notes_on_the_results": {"notes": ["No lower state came from starting with parallel or opposed spins."]}, "run_times": {"relaxation_and_ground_state": ["The learned potential PET-OMat, first guess at the structure, which DFT may not use (9 atoms): 9 s on 4 vCPUs (AMD EPYC).", "r²SCAN single point, 9 runs (9 atoms): from 23 s (288 k-points, light settings) to 1.8 min (192 k-points, spin-polarised, light settings) on 4 vCPUs (Intel Xeon), summing to 8.4 min.", "r²SCAN single point, 8 runs (spin-polarised, light settings): from 11 s (9 atoms, 192 k-points) to 2.1 min (18 atoms, 96 k-points) on 16 vCPUs, summing to 7.3 min.", "r²SCAN relaxation (9 atoms, 210 k-points, 7 steps): 22 s on 16 vCPUs (AMD EPYC).", "r²SCAN single point with band energies (9 atoms, 256 k-points, bands at 215 k-points): 22 s on 16 vCPUs (AMD EPYC).", "r²SCAN single point with density of states (9 atoms, 144 k-points, 1,152-point k-mesh for the density of states): 13 s on 16 vCPUs (AMD EPYC).", "r²SCAN+SOC single point with density of states (9 atoms, 144 k-points, 1,152-point k-mesh for the density of states): 63 s on 16 vCPUs (AMD EPYC).", "Together these used 3.1 vCPU-hours."]}}